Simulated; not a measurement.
{"series": "Capture at the levels of Mg_Si–v_O in α-quartz SiO₂", "what_changes": "the charge", "about": "These values are gathered from the members' own records, and the series may have further members that aren't given here. A pair of members is compared in the methods that have both. The methods disagree on it if two put it in opposite orders, each by more than any stated margin, and it's otherwise too close to tell if one is within that margin. Signs are counted likewise. A percentage is null where the mean size is within the margin. Agreement between methods doesn't show that they're right.", "quantities": [{"quantity": "the level above the valence band, in eV", "methods_and_checks": ["DFT, in supercells of 120 to 224 sites, with the screened hybrid HSE06, r²SCAN with 1/ε∞ of exact exchange (DD-r²SCAN), the middle-range hybrid HISS and plain r²SCAN. Each has its own band edges and its own curves, along the line between the two charges' minima. A small v is a vacancy. HSE06's levels passed their lab check, missing 55 measured ones, mostly in Si, Ge and GaN, by 0.13 eV on average (10% of the gap), while HISS's and r²SCAN's failed it. HSE06's differences within a host missed by 0.14 eV, nearly their own mean size, its only three in oxides were about 0.4 eV too shallow, and no gate oxide or silicon nitride was checked."], "members": [{"member": "(+1/0)", "note": "Its own record has further notes.", "HSE06": 1.33, "DD-r²SCAN": 3.15, "HISS": 2.0, "r²SCAN": 0.73}, {"member": "(-1/-2)", "note": "Its own record has further notes.", "HSE06": 5.29, "DD-r²SCAN": 7.25, "HISS": 6.14, "r²SCAN": 4.49}], "agreement": {"margin": 0.03, "all methods": {"on_each_member's_sign": {"agree": 2, "disagree": 0}, "on_each_pair's_order": {"agree": 1, "disagree": 0}}, "DD-r²SCAN against HSE06": {"on_each_member's_sign": {"agree": 2, "disagree": 0}, "on_each_pair's_order": {"agree": 1, "disagree": 0}, "mean_difference": 1.89, "mean_absolute_difference_as_percent_of_the_mean_size": 57.1, "mean_absolute_difference_in_changes_between_members_as_percent_of_their_mean_size": 3.5}, "HISS against HSE06": {"on_each_member's_sign": {"agree": 2, "disagree": 0}, "on_each_pair's_order": {"agree": 1, "disagree": 0}, "mean_difference": 0.76, "mean_absolute_difference_as_percent_of_the_mean_size": 23.0, "mean_absolute_difference_in_changes_between_members_as_percent_of_their_mean_size": 4.5}, "r²SCAN against HSE06": {"on_each_member's_sign": {"agree": 2, "disagree": 0}, "on_each_pair's_order": {"agree": 1, "disagree": 0}, "mean_difference": -0.7, "mean_absolute_difference_as_percent_of_the_mean_size": 21.1, "mean_absolute_difference_in_changes_between_members_as_percent_of_their_mean_size": 5.1}}}, {"quantity": "the mean of the two charges' relaxation energies, in eV", "methods_and_checks": ["DFT, in supercells of 120 to 224 sites, with the screened hybrid HSE06, r²SCAN with 1/ε∞ of exact exchange (DD-r²SCAN), the middle-range hybrid HISS and plain r²SCAN. Each has its own band edges and its own curves, along the line between the two charges' minima. A small v is a vacancy. These missed their lab check: 20 in HSE06, mostly in GaN, were too large by 0.17 eV on average (53% of their mean), as an offset and not a factor, though changes within a host were good to 28%."], "members": [{"member": "(+1/0)", "note": "Its own record has further notes.", "HSE06": 1.17, "DD-r²SCAN": 1.62, "HISS": 1.52, "r²SCAN": 0.71}, {"member": "(-1/-2)", "note": "Its own record has further notes.", "HSE06": 1.78, "DD-r²SCAN": 1.89, "HISS": 1.89, "r²SCAN": 1.69}], "agreement": {"margin": 0.03, "all methods": {"on_each_member's_sign": {"agree": 2, "disagree": 0}, "on_each_pair's_order": {"agree": 1, "disagree": 0}}, "DD-r²SCAN against HSE06": {"on_each_member's_sign": {"agree": 2, "disagree": 0}, "on_each_pair's_order": {"agree": 1, "disagree": 0}, "mean_difference": 0.28, "mean_absolute_difference_as_percent_of_the_mean_size": 19.0, "mean_absolute_difference_in_changes_between_members_as_percent_of_their_mean_size": 55.7}, "HISS against HSE06": {"on_each_member's_sign": {"agree": 2, "disagree": 0}, "on_each_pair's_order": {"agree": 1, "disagree": 0}, "mean_difference": 0.23, "mean_absolute_difference_as_percent_of_the_mean_size": 15.6, "mean_absolute_difference_in_changes_between_members_as_percent_of_their_mean_size": 39.3}, "r²SCAN against HSE06": {"on_each_member's_sign": {"agree": 2, "disagree": 0}, "on_each_pair's_order": {"agree": 1, "disagree": 0}, "mean_difference": -0.275, "mean_absolute_difference_as_percent_of_the_mean_size": 18.6, "mean_absolute_difference_in_changes_between_members_as_percent_of_their_mean_size": 60.7}}}]}